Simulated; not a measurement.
{"formula": "MgPtCuGa", "space_group": "F-43m", "property": "relaxed structure and formation energy", "method": {"name": "r²SCAN", "program": "our DFT code", "known_error": "On alloys and other crystals with few anions or none in our tests, it missed measured formation enthalpies by 0.05 eV per atom and volumes by 1.5% on average. Its competing phases and elements may have used any of our builds. Put on one zero, their energies agreed within 0.13 meV per atom in nine of ten, but about one magnetic run in fifty ended in another state."}, "notes": ["A learned potential took the relaxation's first steps, and DFT finished it. No distortion of lower symmetry was looked for, except any that an order of spins or orbitals brings, so the crystal may be unstable against one.", "The values with spin–orbit coupling rest on a further run, with no atom moved. All the others leave it out. In our tests on six compounds, our DFT code and VASP differed by 0.01 eV per atom on average in the coupling's effect on the formation energy.", "The hull is built from a list of measured and predicted phases of these elements, in the same method. Most of those were relaxed by a learned potential and then loosely by DFT, which in a few left the potential's cell as it was.", "In our tests the cohesive energies of 22 transition metals missed by 0.4 eV per atom on average, and a compound carries its elements' errors in proportion.", "The states at the Fermi level are averaged over about 0.1 eV.", "The formation energy is relative to hcp Mg, fcc Pt, fcc Cu and α-Ga.", "Our list of phases has no other structure of this formula, so none was compared."], "values": {"formation_energy_eV_per_atom": -0.497, "energy_above_hull_meV_per_atom": 90, "cohesive_energy_eV_per_atom": 4.03, "band_gap_eV": 0.0, "states_at_fermi_level_per_eV_per_atom": 0.28, "unenhanced_sommerfeld_coefficient_mJ_per_K2_per_mol_of_atoms": 0.67, "density_g_per_cm3": 10.12, "volume_Å3_per_atom": 14.47, "magnetic_order": "none", "formation_energy_with_spin_orbit_eV_per_atom": -0.479, "band_gap_with_spin_orbit_eV": 0.0, "states_at_fermi_level_with_spin_orbit_per_eV_per_atom": 0.29, "dimensions_of_bonding": 3, "is_polar": false, "nearest_neighbours_Å": {"Mg–Cu": 2.66, "Mg–Pt": 2.66, "Pt–Ga": 2.66}, "neighbours": {"Mg": "4 Pt at 2.66 Å, 4 Cu at 2.66 Å and 6 Ga at 3.07 Å", "Pt": "4 Ga at 2.66 Å, 4 Mg at 2.66 Å and 6 Cu at 3.07 Å", "Cu": "4 Mg at 2.66 Å, 4 Ga at 2.66 Å and 6 Pt at 3.07 Å", "Ga": "4 Pt at 2.66 Å, 4 Cu at 2.66 Å and 6 Mg at 3.07 Å"}, "lowest_mixture_of_other_formulas": [{"formula": "MgPtGa", "space_group": "Pnma", "share_of_atoms": 0.75, "formation_energy_eV_per_atom": -0.782, "structure_is_by_analogy": true}, {"formula": "Cu", "share_of_atoms": 0.25}], "energy_above_that_mixture_meV_per_atom": 90}, "structure": {"cell": {"a": 6.14}, "sites": [["Mg", "4a", 0, 0, 0], ["Pt", "4c", 0.25, 0.25, 0.25], ["Cu", "4d", 0.75, 0.75, 0.75], ["Ga", "4b", 0.5, 0.5, 0.5]], "relaxed_in": "r²SCAN", "before_relaxation": {"source": "a calculated one from the Open Quantum Materials Database", "space_group": "F-43m", "cell": {"a": 6.194}, "sites": [["Mg", "4a", 0, 0, 0], ["Pt", "4c", 0.25, 0.25, 0.25], ["Cu", "4d", 0.75, 0.75, 0.75], ["Ga", "4b", 0.5, 0.5, 0.5]]}}, "notes_on_the_results": {"notes": ["No lower state came from starting with parallel spins."]}, "run_times": {"relaxation_and_ground_state": ["The learned potential PET-MAD, first guess at the structure, which DFT may not use (4 atoms): 13 s on 4 vCPUs (AMD EPYC).", "Our DFT code, r²SCAN single point, 4 runs (4 atoms): from 5 s (8×8×8 k-mesh, light settings) to 9 s (8×8×8 k-mesh, spin-polarised, light settings) on 4 vCPUs (Intel Xeon), summing to 28 s.", "Our DFT code, r²SCAN relaxation, 2 runs (4 atoms): 7 s (9×9×9 k-mesh, 4 steps) and 17 s (15×15×15 k-mesh, 5 steps) on 4 vCPUs (Intel Xeon).", "Our DFT code, r²SCAN single point with band energies (4 atoms, 9×9×9 k-mesh, bands at 132 k-points): 11 s on 4 vCPUs (Intel Xeon).", "Our DFT code, r²SCAN single point with density of states (4 atoms, 13×13×13 k-mesh): 12 s on 4 vCPUs (Intel Xeon).", "Our DFT code, r²SCAN+SOC single point with density of states (4 atoms, 13×13×13 k-mesh): 11 s on 16 vCPUs (AMD EPYC).", "Together these used 8.8 vCPU-minutes."]}}